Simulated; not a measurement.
{"formula": "C10H4N2S2", "space_group": "P-1", "property": "band gap", "method": {"name": "HSE06, without phonons or spin–orbit coupling, but for the values that name the coupling", "program": "dft", "known_error": ""}, "notes": ["Coordinates of k are in the reciprocal axes of the conventional cell."], "structure": {"cell": {"a": 3.738, "b": 7.371, "c": 8.069, "alpha": 87.48, "beta": 84.72, "gamma": 82.84}, "sites": [["C", "2i", 0.0163, 0.4379, 0.4329], ["C", "2i", 0.0196, 0.6825, 0.8259], ["C", "2i", 0.0931, 0.5294, 0.7263], ["C", "2i", 0.1467, 0.1668, 0.2577], ["C", "2i", 0.2598, 0.9917, 0.1977], ["H", "2i", 0.0872, 0.6875, 0.9529], ["H", "2i", 0.2264, 0.3985, 0.7681], ["N", "2i", 0.3566, 0.8453, 0.1517], ["S", "2i", 0.2099, 0.2149, 0.4598]], "relaxed_in": "r²SCAN+rVV10", "starting_structure": "a measured one from the Crystallography Open Database"}, "values": {"band_gap_eV": 2.37, "gap_type": "indirect", "valence_top_at": "Γ", "conduction_bottom_at": "zone-boundary point k = (0.5, 0.5, 0)", "least_direct_gap_eV": 2.77, "least_direct_gap_at": "Γ", "band_gap_with_spin_orbit_eV": 2.37}, "ground_state": {"method": "r²SCAN+rVV10", "program": "dft", "energy_above_hull_meV_per_atom": 333, "band_gap_eV": 1.8, "magnetic_order": "none"}, "notes_on_the_results": {"notes": ["Spin–orbit coupling doesn't change the gap in r²SCAN on this structure, and so is taken not to change HSE06's."]}, "run_times": {"this_property": ["HSE06 single point with band energies (18 atoms, 54 k-points, bands at 6 k-points): 16 s on 16 vCPUs (AMD EPYC).", "r²SCAN single point (18 atoms, 48 k-points): 8 s on 4 vCPUs (AMD EPYC).", "r²SCAN single point (18 atoms, 192 k-points): 11 s on 16 vCPUs (AMD EPYC).", "r²SCAN single point with band energies, 2 runs (18 atoms, 48 k-points): 5 s (bands at 29 k-points) and 8 s (bands at 152 k-points) on 16 vCPUs (AMD EPYC).", "r²SCAN+SOC single point with band energies (18 atoms, 48 k-points, with a search for the band edges over many further k-points): 9 s on 16 vCPUs (AMD EPYC).", "Together these used 14 vCPU-minutes.", "Of these, the runs added for a study of the band edges with spin–orbit coupling (methods run: r²SCAN, r²SCAN+SOC) used 9.3 vCPU-minutes.", "A calculation may also rest on runs that weren't added for it."]}}